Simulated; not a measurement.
{"formula": "Y2TiO5", "space_group": "Pnma", "property": "refractive index and optical absorption", "method": {"name": "r²SCAN by independent particles, moved to HSE06's gap, without excitons, local fields, phonons or spin–orbit coupling", "program": "dft", "known_error": "In our tests on 54 crystals with direct gaps over 1.2 eV, it missed the refractive index measured below the gap by 3% on average, while Abbe numbers were about a quarter too high, and absorption near the edge was often only half the measured."}, "notes": ["The onsets share the error of HSE06's gap. In our tests on 35 oxides of early transition metals to which it gave over 4 eV, HSE06's gap was always wider than the measured one, mostly an edge of absorption, by 1.0 eV on average.", "The remaining notes are on the crystal's structure and ground state.", "In a wide-gap oxide of Ti, V, Nb, Ta, Mo or W, the gap in r²SCAN is typically 0 to 15% below the measured edge of absorption, by our tests."], "values": {"refractive_index_at_long_wavelengths": 1.97, "electronic_permittivity": 3.86, "refractive_index_at_589_nm": 2.0, "refractive_index_at_589_nm_by_polarisation": {"along a": 2.0, "along b": 1.99, "along c": 2.01}, "birefringence_at_long_wavelengths": 0.015, "birefringence_at_589_nm": 0.016, "abbe_number": 38, "onset_of_direct_absorption_at_1_per_μm_eV": 5.35, "onset_above_band_gap_eV": 0.17, "onset_of_direct_absorption_at_10_per_μm_eV": 5.54, "direct_absorption_at_589_nm_per_μm": 0, "efficiency_of_an_ideal_solar_cell_0.5_μm_thick_by_direct_absorption_percent": 0.0}, "structure": {"cell": {"a": 10.342, "b": 3.687, "c": 11.242}, "sites": [["Y", "4c", 0.1157, 0.25, 0.2231], ["Y", "4c", 0.1362, 0.25, 0.5564], ["Ti", "4c", 0.1737, 0.25, 0.8809], ["O", "4c", 0.0065, 0.25, 0.8459], ["O", "4c", 0.2249, 0.25, 0.043], ["O", "4c", 0.2561, 0.25, 0.7299], ["O", "4c", 0.2652, 0.25, 0.3837], ["O", "4c", 0.4944, 0.25, 0.1052]], "relaxed_in": "r²SCAN", "starting_structure": "a calculated one from the Materials Project"}, "ground_state": {"method": "r²SCAN", "program": "dft", "energy_above_hull_meV_per_atom": 0, "magnetic_order": "none"}, "notes_on_the_results": {"notes": ["Every transition is moved up by 1.30 eV, which makes the least direct gap 5.32 eV, as in HSE06. The band gap in HSE06 is 5.19 eV, and without phonons nothing is absorbed between the two.", "The transition across r²SCAN's least direct gap, at Γ, is weak: its Kane energy 2|p|²/m is 0.78 eV, as a mean over polarisations (0.00 along a, 0.00 along b and 2.3 along c). That is summed over the 2 transitions within about 0.03 eV of the lowest. The first transition at that point whose mean Kane energy is 1 eV or more lies 0.27 eV higher.", "Some polarisation reaches 1 per μm at 5.33 eV, and at 5.61 eV all of them do, a spread of 0.29 eV. By axis, it is first reached at 5.61 eV along a, 5.43 eV along b and 5.33 eV along c.", "Up to 12 eV, the mean ε₂, smoothed, has peaks of 1.9 at 5.8 eV, 5.8 at 8.6 eV, 5.0 at 11.0 eV and 4.7 at 11.8 eV."]}, "run_times": {"this_property": ["HSE06 single point with band energies (32 atoms, 12 k-points, bands at 2 k-points): 82 s on 16 vCPUs (AMD EPYC).", "r²SCAN single point with independent-particle optics, 2 runs (32 atoms, 40 k-points): 49 s (1 k-point for the optics, 115 empty bands) and 13 min (153 empty bands) on 4 vCPUs (AMD EPYC).", "Together these used 79 vCPU-minutes."]}}